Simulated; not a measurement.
{"property": "adsorption energy", "adsorbate": "SiH4", "adsorbate_name": "silane", "adsorbate_formula": "H4Si", "surface": "bare α-MoO₃(010)", "series": ["Adsorption of the hydrides of Si, P, S and Cl on bare α-MoO₃(010), changing the element", "Adsorption of the chlorosilanes on bare α-MoO₃(010), changing the number of Cl", "Adsorption of SiH4 on bare oxides, changing the oxide"], "definition": "The energy of the slab with one adsorbate, less those of the relaxed clean slab and the free adsorbate, so that a negative one means binding. It has no zero-point, thermal or spin–orbit term.", "method": "Plane-wave PAW DFT, with a dipole correction and Gaussian smearing of 0.01 eV, extrapolated to none. r²SCAN+rVV10 relaxed the slabs at a cutoff of 570 eV with a shifted 2×2 mesh. rev-vdW-DF2, RPBE-D3, HSE06-D3 and ωB97M-V are self-consistent single points on those structures, at 510 eV (570 for ωB97M-V). D3 is the dftd3 library's, with zero damping for RPBE and Becke–Johnson damping for HSE06. The free adsorbate is in a box, at Γ. The DFT code's cutoffs are the middle of a smooth edge, and its single points have its search for lower electronic states. The slab's runs have no spin, and that with the adsorbate was tested for a magnetic state.", "slab": "The slab was cut from the bulk crystal, with one double layer of octahedra, of which the lower Mo and two in three of their O are held. Its cell has 54 O and 18 Mo, and one adsorbate on one side, which is 0.77 per nm².", "search": "The learned potential PET-MAD with D3 proposed poses from 80 starts and 48 further moves, and a second search proposed other sites for a product. DFT took a few steps in 10 trials, and went on to relax 5. The search was for the whole molecule, and didn't look for its reactions, whose products may lie much lower. Starts were put in contact, so a barrier may lie between the gas and a structure here.", "known_errors": "Against 25 measured energies of small molecules on bare MgO, TiO₂ and ZnO, r²SCAN+rVV10 passed our check. It missed them by 0.12 eV on average (20% of their mean), always binding too strongly, and changes between like cases by 0.08 eV (23%). The other methods' errors in the energies were 9% in rev-vdW-DF2, 17% in RPBE-D3, 24% in HSE06-D3 and 19% in ωB97M-V. None of those adsorbates had Si, so this case counts as unchecked. In 76 adsorptions of molecules on silicon and, less often, its oxide and nitride, mostly weak ones, the mean differences from our values corrected to CCSD(T) were 8% (0.05 eV) for r²SCAN+rVV10, 10% for rev-vdW-DF2, 12% for ωB97M-V, 15% for RPBE-D3 and 17% for HSE06-D3. In 70 random cases, two searches that were at least as thorough as this one differed by over 0.05 eV in five (by up to 1.2 eV, or about 50%), and in a sixth only one of them found a minimum with the molecule whole. So a lower structure is missed in a few per cent or more. In 25 cases, 1.3 to 2 times the area moved the energy by 0.02 eV on average (1%), and 0.19 at most. In 27 cases on nine crystalline faces, a slab half as thick again moved it by 0.01 eV on average (1%) and 0.08 at most, but on rutile TiO₂(110) the thickness moved it by up to 0.3 eV (12%).", "notes": ["The face's indices are those of the setting Pbnm. The slab is one sheet, which is too thin for a step that removes Mo."], "doubts": ["Some of these results are doubtful; see the notes after them."], "adsorption_energy_eV": {"r²SCAN+rVV10": -0.2, "rev-vdW-DF2": -0.15, "RPBE-D3": -0.17, "HSE06-D3": -0.23, "ωB97M-V": -0.22}, "agreement": "The 5 functionals agree on the sign. They span 0.08 eV, or 40% of r²SCAN+rVV10's value.", "lower_product_from_another_start": {"about": "So in r²SCAN+rVV10 the whole adsorbate is at best metastable. The barrier to this wasn't calculated and may be high, and other products may lie lower.", "mesh": "This state may have a partly filled band, so it and the clean slab also had single points with a shifted 4×4 mesh. Those move its energy in r²SCAN+rVV10 only by 0.04 eV (2% of the first value), and the first mesh's values are kept.", "binding": "It is split into SiH2 (bonded to the surface's O) and H2 (with no bond to the surface). Within the adsorbate 2 Si–H bonds opened and 1 H–H bond formed.", "energy_from_the_same_zero_eV": {"r²SCAN+rVV10": -2.08, "rev-vdW-DF2": -2.02, "RPBE-D3": -1.46, "HSE06-D3": -1.95, "ωB97M-V": null}, "why_null": {"ωB97M-V": "This state may have a partly filled band, which a hybrid with full exchange at long range doesn't suit."}}, "in_r²SCAN+rVV10": {"geometry": {"about": "A bond here is a distance within 0.4 Å of the sum of two covalent radii, or 0.3 Å with H.", "binding": "No atom of it is within bonding distance of the surface, and it has no ordinary hydrogen bond.", "pair_that_comes_nearest_to_a_bond_ang": {"adsorbate Si to surface O": 3.2}, "height_of_its_lowest_Si_over_the_outermost_O_ang": 2.05, "its_most_changed_bonds_free_and_adsorbed_ang": {"Si–H": [[1.481, 1.484], [1.481, 1.479], [1.481, 1.481], [1.481, 1.481]]}, "largest_move_in_the_slab_but_for_H_ang": {"O": 0.08}, "shortest_distance_to_its_periodic_images_ang": 8.96}, "parts_of_the_energy_eV": {"straining_the_slab": 0.01, "straining_the_adsorbate": 0.0, "joining_the_two_in_those_shapes": -0.21}, "rVV10's_term_within_the_whole_eV": -0.14, "bader_charges_e": {"net_on_the_adsorbate's_atoms": 0.03}, "dipole_of_the_free_adsorbate_debye": 0.0, "shift_of_the_vacuum_level_on_adsorption_eV": -0.07, "vibrations": {"about": "Harmonic and unscaled. The slab is fixed. Modes against the surface are rough, and those under 100 cm⁻¹ aren't listed.", "free_per_cm": [2243, 2243, 2242, 2233, 977, 977, 908, 907, 907], "adsorbed_per_cm": [2250, 2246, 2237, 2226, 978, 971, 910, 908, 902, 243, 237, 130], "change_of_zero_point_energy_on_adsorption_eV": 0.04}, "structure": {"about": "In Å, from the slab's nearest atom, with z along the outward normal.", "cell_ang": [[11.036, 0.0, 0.0], [0.0, 11.71, 0.0], [0.0, 0.0, 23.0]], "adsorbate": ["Si 1.53 -1.94 2.04", "H 1.84 -1.98 0.59", "H 0.07 -2.05 2.23", "H 2.02 -0.65 2.59", "H 2.21 -3.07 2.70"], "nearest_atoms_of_the_slab": ["O 0.00 0.00 0.00", "O 0.02 -4.03 -0.01", "O 3.77 -0.03 0.00", "O 3.75 -4.00 -0.01", "O 0.04 -2.07 -1.84", "O 3.73 -2.07 -1.87", "O 1.88 -0.20 -2.18", "Mo 0.04 -3.81 -1.66", "Mo 3.73 -3.81 -1.66", "O 1.88 -4.10 -2.19", "Mo 0.04 0.11 -1.66", "Mo 3.73 0.10 -1.66"]}}, "orbital_levels_from_the_vacuum_eV": {"about": "A thin slab's edges differ from a thick crystal's, and may be those of either face. An empty level within 1.2 eV of the vacuum is left out.", "r²SCAN+rVV10": {"clean_slab_over_the_whole_zone": {"highest_filled": -8.9, "lowest_empty": -6.58}, "free_adsorbate": {"highest_filled": -8.83}, "clean_slab_on_the_mesh": {"highest_filled": -9.01, "lowest_empty": -6.4}, "with_the_adsorbate_on_the_mesh": {"highest_filled": -8.85, "lowest_empty": -6.33, "shares_of_those_on_the_adsorbate": [0.82, 0.0]}}, "HSE06": {"clean_slab_over_the_whole_zone": {"highest_filled": -9.62, "lowest_empty": -6.35}, "free_adsorbate": {"highest_filled": -9.45}, "clean_slab_on_the_mesh": {"highest_filled": -9.74, "lowest_empty": -6.15}, "with_the_adsorbate_on_the_mesh": {"highest_filled": -9.46, "lowest_empty": -6.09, "shares_of_those_on_the_adsorbate": [0.9, 0.0]}}}, "notes_on_the_results": {"doubts": ["In the product from another start the highest filled level lies on the slab, and in HSE06 is 2.6 eV above that of the clean one, when both are counted from the vacuum on the slab's far side. That is close to the clean one's gap on the relaxations' mesh (3.6 eV), given that a transfer of charge also shifts the bands. So electrons have probably gone into the slab's conduction band. That energy may then depend more than usual on the coverage and the functional, and a self-trapped state, which could be lower, wasn't searched for."]}, "runs_below": "They are those on the slab with its adsorbate, and any that ran out of memory. The references' had like inputs, and are left out with their warnings. The first steps were stopped after six on purpose, which the DFT code can call a failure.", "run_times": ["search for poses with the learned potential PET-MAD-S 1.6.0 and D3 (77 atoms): 853 s on 16 vCPUs (AMD EPYC).", "r²SCAN+rVV10 first steps from several poses in the DFT code, 4 runs (77 atoms): 85 to 351 s each on 8 vCPUs (AMD EPYC).", "r²SCAN+rVV10 relaxation, 5 runs (77 atoms): 35 to 617 s each on 8 vCPUs (AMD EPYC).", "relaxations with a learned potential, and not DFT (77 atoms): 13 s on one shared H100.", "r²SCAN+rVV10 forces at displaced structures, for vibrations, in the DFT code (77 atoms): 949 s on 8 vCPUs (AMD EPYC).", "r²SCAN+rVV10 single point, 4 runs (77 atoms): 252 to 1,771 s each on 8 vCPUs (AMD EPYC, Intel Xeon).", "rev-vdW-DF2 and RPBE single points, 2 runs (77 atoms): 45 to 51 s each on 8 vCPUs (AMD EPYC).", "HSE06 single point (77 atoms): 20 s on one H100.", "ωB97M-V single point, 2 runs (77 atoms): 36 to 66 s each on one H200.", "HSE06 single point (77 atoms): 30 s on one H200."]}